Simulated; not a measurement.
{"formula": "BeZnGe2As4", "space_group": "I-4", "property": "point defect", "of": {"defect": "Al on Be's site"}, "method": {"name": "r²SCAN supercell at one k-point, searched from several starting structures in PBEsol, corrected for its size, and set against HSE06's band edges", "program": "VASP 6.6.1, with our DFT code for the band edges and the permittivity, and pydefect 0.10.1 for the correction"}, "notes": ["Charges from +1 to −1 were calculated, in a supercell of 48 atoms whose images lie 10.3 Å apart. There, at one mean-value k-point, away from Γ, VASP relaxed eleven defect structures with PBEsol, and then, with r²SCAN, the best at each charge that the defect held. A relaxation stops, often at its first step in the second functional, once it is predicted to gain under 4 meV more in the first or 8 meV in the second, and that gain is counted. One that runs out of steps may have up to 50 meV left. The size correction (after Kumagai and Oba) uses a static permittivity of 13.4 to 13.7 by axis.", "Only the nearest neighbours are listed, so longer bonds may be left out."], "caution": "Some of these results are doubtful; see the notes after them.", "values": {"host_band_gap_eV": 1.3, "stable_charges": [1, 0], "transition_levels": [{"charges": "+1/0", "above_valence_band_eV": 1.28, "below_conduction_band_eV": 0.02, "kind": "shallow donor"}], "formation_energy_with_fermi_level_at_valence_band_top_eV": {"+1": -0.17, "0": 1.11}, "formation_energy_with_fermi_level_in_mid_gap_eV": 0.48, "growth_for_these_energies": {"favours_the_defect": "most", "chemical_potentials_from_elements_at_0_K_eV": {"Al": -1.13, "Be": -0.73}, "in_equilibrium_with": ["the phases into which the crystal would decompose, in its place", "solid BeGeAs₂ from the Materials Project", "solid AlAs from the Materials Project", "solid GeAs from the Materials Project"]}}, "structure": {"cell": {"a": 5.53, "c": 11.049}, "sites": [["Be", "2a", 0, 0, 0], ["Zn", "2c", 0, 0.5, 0.25], ["Ge", "2b", 0, 0, 0.5], ["Ge", "2d", 0, 0.5, 0.75], ["As", "8g", 0.2363, 0.2369, 0.12]], "relaxed_in": "r²SCAN", "starting_structure": "a calculated one from the Open Quantum Materials Database"}, "ground_state": {"method": "r²SCAN", "program": "our DFT code", "energy_above_hull_meV_per_atom": 9, "magnetic_order": "none"}, "notes_on_the_results": {"notes": ["Aligned by the mean electrostatic potential, HSE06's valence-band top lies 0.19 eV below r²SCAN's, and its conduction-band bottom 0.20 eV above r²SCAN's, whose gap is 0.91 eV with the supercell's settings. Unless it is said below, a deep level stays put while those edges move, so its depth changes by that edge's shift.", "The level (+1/0) is shallow: no deeper state of its electron was found by a search that began in PBEsol, and a hydrogen-like model with a calculated band mass of 0.23 free-electron masses binds it by roughly 0.018 eV.", "At a charge of +1, it has 4 As at 2.43 Å, where Be had 4 As at 2.28 Å.", "These energies put the crystal 9 meV per atom above its competing phases of other formulas, which is within the functional's error, so it is taken as level with them, which narrows the chemical potentials' range or fixes them.", "At a charge of −1 the extra electrons spread widely from each of the search's usual starting structures that settled in PBEsol, whose conduction band lies too low. So four distorted starting structures were relaxed again at a k-point where that band lies 0.19 eV higher. None gave a settled structure with those electrons localised in the gap. A DX centre isn't ruled out.", "With the Fermi level at the valence-band top, the formation energy is 3.02 eV at a charge of −1. By these runs that charge is never stable, and in a larger cell the defect may not keep it.", "With the Fermi level less than 0.17 eV above the valence-band top its energy is below zero, so it would form until it had pushed the Fermi level back.", "The remaining notes are on the crystal's structure and ground state.", "At its size, the gap in r²SCAN is typically 20 to 40% too narrow, by our tests, and can be under half the real one."], "on_the_method": {"known_error": "Twenty donors' levels were 0.15 eV from measured ones on average, but the seven deeper than 0.1 eV were 0.4 off and the worst 1.4; formation energies were 0.5 eV off for Schottky and Frenkel pairs, nearly all in halides, and a like calculation of neutral oxygen vacancies was 0.8 eV off."}}, "run_times": {"this_property": ["Our DFT code, r²SCAN single point (8 atoms, 4×4×4 k-mesh): 8 s on 4 vCPUs (AMD EPYC).", "Our DFT code, HSE06 single point with band energies (8 atoms, 5×5×5 k-mesh, bands at 3 k-points): 98 s on 16 vCPUs (AMD EPYC).", "Our DFT code, r²SCAN single point with band energies (8 atoms, 128 k-points, bands at 4 k-points): 11 s on 4 vCPUs (AMD EPYC).", "Our DFT code, r²SCAN DFPT Γ-point phonons, permittivity and Born charges with their ground state (8 atoms, 128 k-points, 432-point k-mesh for the density and further k-points of its own for the field's response): 2.1 min on 16 vCPUs (AMD EPYC).", "pydefect, finite-size charge corrections, 10 runs: 2 to 3 s each on 4 vCPUs (AMD EPYC), summing to 26 s.", "Its runs, timed or not, include those on the perfect crystal, and any on an element, but not those behind its hull of competing phases."]}}